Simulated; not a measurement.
{"series": "ZnO with n Co on cation sites, in a cell of 48 formula units, stress-free", "what_changes": "the number n", "about": "These values are gathered from the members' own records, and the series may have further members that aren't given here. A pair of members is compared in the methods that have both. The methods disagree on it if two put it in opposite orders, each by more than any stated margin, and it's otherwise too close to tell if one is within that margin. Signs are counted likewise. A percentage is null where the mean size is within the margin. Agreement between methods doesn't show that they're right.", "quantities": [{"quantity": "the rock salt phase's energy over the wurtzite phase's, in meV per formula unit", "methods_and_checks": ["DFT, from structures that the learned potential PET-MAD proposed. Each semilocal functional has its own relaxations, and any other method is a single point on those of r²SCAN+rVV10. Rock salt's cations are always quasi-random. The nearest checks against measurements follow, for r²SCAN+rVV10. The dopant's share past which rock salt is lower than wurtzite, against where it first appears in films: 33% off on 4 values (mark 25%). This missed our marks. It's 49% against 35 to 40% in AlScN, 37% against 58% in ZnMgO, and 19% against 30% in AlCrN."], "members": [{"member": "n = 0 (Zn48O48)", "r²SCAN+rVV10": 151.7, "r²SCAN": 205.9, "PBEsol": 224.2, "LDA": 216.7, "HSE06": 263.4, "RPA@r²SCAN": 161.8}, {"member": "n = 2 (Zn46Co2O48)", "note": "Its own record lists a doubt. In r²SCAN+rVV10 the wurtzite phase has almost no gap, for which the run's four k-points are few.", "r²SCAN+rVV10": 144.9, "r²SCAN": 199.4, "PBEsol": 223.2, "LDA": 215.2, "HSE06": 255.6}, {"member": "n = 4 (Zn44Co4O48)", "note": "Its own record lists a doubt. In r²SCAN+rVV10 the wurtzite phase has almost no gap, for which the run's four k-points are few.", "r²SCAN+rVV10": 137.6, "r²SCAN": 192.3, "PBEsol": 213.6, "LDA": 198.6, "HSE06": 247.4}, {"member": "n = 8 (Zn40Co8O48)", "note": "Its own record lists a doubt. In r²SCAN+rVV10 the wurtzite phase has almost no gap, for which the run's four k-points are few.", "r²SCAN+rVV10": 124.0, "r²SCAN": 179.4, "PBEsol": 191.7, "LDA": 166.0, "HSE06": 231.9}, {"member": "n = 12 (Zn36Co12O48)", "note": "Its own record lists a doubt. In the wurtzite phase the DFT code warned of lower_energy_magnetic_state. In r²SCAN+rVV10 the wurtzite phase has almost no gap, for which the run's four k-points are few.", "r²SCAN+rVV10": 111.5, "r²SCAN": 167.2, "PBEsol": 174.3, "LDA": 151.3, "HSE06": 215.8}, {"member": "n = 16 (Zn32Co16O48)", "note": "Its own record lists a doubt. In r²SCAN+rVV10 the wurtzite phase has almost no gap, for which the run's four k-points are few. The search for electronic states lowered the rock salt phase by 0.04 eV a cell in r²SCAN+rVV10 and 0.04 eV a cell in r²SCAN. The lower energy is used, but the atoms weren't relaxed again in that state. In the rock salt phase the DFT code warned of lower_energy_magnetic_state.", "r²SCAN+rVV10": 99.5, "r²SCAN": 155.5, "PBEsol": 162.3, "LDA": 137.5, "HSE06": 200.4}], "agreement": {"margin": 2.0, "all methods": {"on_each_member's_sign": {"agree": 6, "disagree": 0}, "on_each_pair's_order": {"agree": 14, "disagree": 0, "too_close_to_tell": 1}}, "r²SCAN against r²SCAN+rVV10": {"on_each_member's_sign": {"agree": 6, "disagree": 0}, "on_each_pair's_order": {"agree": 15, "disagree": 0}, "mean_difference": 55.1, "mean_absolute_difference_as_percent_of_the_mean_size": 43.0, "mean_absolute_difference_in_changes_between_members_as_percent_of_their_mean_size": 3.5}, "PBEsol against r²SCAN+rVV10": {"on_each_member's_sign": {"agree": 6, "disagree": 0}, "on_each_pair's_order": {"agree": 14, "disagree": 0, "too_close_to_tell": 1}, "mean_difference": 70.0, "mean_absolute_difference_as_percent_of_the_mean_size": 54.6, "mean_absolute_difference_in_changes_between_members_as_percent_of_their_mean_size": 32.5}, "LDA against r²SCAN+rVV10": {"on_each_member's_sign": {"agree": 6, "disagree": 0}, "on_each_pair's_order": {"agree": 14, "disagree": 0, "too_close_to_tell": 1}, "mean_difference": 52.7, "mean_absolute_difference_as_percent_of_the_mean_size": 41.1, "mean_absolute_difference_in_changes_between_members_as_percent_of_their_mean_size": 68.3}, "HSE06 against r²SCAN+rVV10": {"on_each_member's_sign": {"agree": 6, "disagree": 0}, "on_each_pair's_order": {"agree": 15, "disagree": 0}, "mean_difference": 108.0, "mean_absolute_difference_as_percent_of_the_mean_size": 83.9, "mean_absolute_difference_in_changes_between_members_as_percent_of_their_mean_size": 20.0}}}, {"quantity": "the wurtzite phase's gap, in eV", "methods_and_checks": ["DFT, from structures that the learned potential PET-MAD proposed. Each semilocal functional has its own relaxations, and any other method is a single point on those of r²SCAN+rVV10. The gap counts a defect's level. The nearest checks against measurements follow. The HSE06 gap, against AlScN, AlBN, AlYN and ZnMgO films: 12% off on 13 values (mark 10%); the changes are 39% off; 7 of 8 go the right way. This missed our marks."], "members": [{"member": "n = 0 (Zn48O48)", "r²SCAN+rVV10": 1.21, "r²SCAN": 1.26, "PBEsol": 0.72, "LDA": 0.81, "HSE06": 2.57, "G₀W₀@r²SCAN": 3.09}, {"member": "n = 2 (Zn46Co2O48)", "note": "Its own record lists a doubt. In r²SCAN+rVV10 the wurtzite phase has almost no gap, for which the run's four k-points are few.", "r²SCAN+rVV10": 0.09, "r²SCAN": 0.14, "PBEsol": 0.0, "LDA": 0.0, "HSE06": 2.05}, {"member": "n = 4 (Zn44Co4O48)", "note": "Its own record lists a doubt. In r²SCAN+rVV10 the wurtzite phase has almost no gap, for which the run's four k-points are few.", "r²SCAN+rVV10": 0.03, "r²SCAN": 0.07, "PBEsol": 0.0, "LDA": 0.0, "HSE06": 1.96}, {"member": "n = 8 (Zn40Co8O48)", "note": "Its own record lists a doubt. In r²SCAN+rVV10 the wurtzite phase has almost no gap, for which the run's four k-points are few.", "r²SCAN+rVV10": 0.02, "r²SCAN": 0.07, "PBEsol": 0.0, "LDA": 0.0, "HSE06": 1.93}, {"member": "n = 12 (Zn36Co12O48)", "note": "Its own record lists a doubt. In the wurtzite phase the DFT code warned of lower_energy_magnetic_state. In r²SCAN+rVV10 the wurtzite phase has almost no gap, for which the run's four k-points are few.", "r²SCAN+rVV10": 0.02, "r²SCAN": 0.07, "PBEsol": 0.0, "LDA": 0.0, "HSE06": 1.91}, {"member": "n = 16 (Zn32Co16O48)", "note": "Its own record lists a doubt. In r²SCAN+rVV10 the wurtzite phase has almost no gap, for which the run's four k-points are few.", "r²SCAN+rVV10": 0.02, "r²SCAN": 0.07, "PBEsol": 0.0, "LDA": 0.0, "HSE06": 1.9}], "agreement": {"margin": 0.03, "all methods": {"on_each_member's_sign": {"agree": 1, "disagree": 0, "too_close_to_tell": 5}, "on_each_pair's_order": {"agree": 5, "disagree": 0, "too_close_to_tell": 10}}, "r²SCAN against r²SCAN+rVV10": {"on_each_member's_sign": {"agree": 2, "disagree": 0, "too_close_to_tell": 4}, "on_each_pair's_order": {"agree": 9, "disagree": 0, "too_close_to_tell": 6}, "mean_difference": 0.0483, "mean_absolute_difference_as_percent_of_the_mean_size": 20.9, "mean_absolute_difference_in_changes_between_members_as_percent_of_their_mean_size": 0.8}, "PBEsol against r²SCAN+rVV10": {"on_each_member's_sign": {"agree": 1, "disagree": 0, "too_close_to_tell": 5}, "on_each_pair's_order": {"agree": 5, "disagree": 0, "too_close_to_tell": 10}, "mean_difference": -0.112, "mean_absolute_difference_as_percent_of_the_mean_size": 48.2, "mean_absolute_difference_in_changes_between_members_as_percent_of_their_mean_size": 41.7}, "LDA against r²SCAN+rVV10": {"on_each_member's_sign": {"agree": 1, "disagree": 0, "too_close_to_tell": 5}, "on_each_pair's_order": {"agree": 5, "disagree": 0, "too_close_to_tell": 10}, "mean_difference": -0.0967, "mean_absolute_difference_as_percent_of_the_mean_size": 41.7, "mean_absolute_difference_in_changes_between_members_as_percent_of_their_mean_size": 34.4}, "HSE06 against r²SCAN+rVV10": {"on_each_member's_sign": {"agree": 2, "disagree": 0, "too_close_to_tell": 4}, "on_each_pair's_order": {"agree": 9, "disagree": 0, "too_close_to_tell": 6}, "mean_difference": 1.82, "mean_absolute_difference_as_percent_of_the_mean_size": 786.3, "mean_absolute_difference_in_changes_between_members_as_percent_of_their_mean_size": 51.4}}}, {"quantity": "the barrier to uniform reversal by the layered hexagonal structure, in meV per formula unit", "methods_and_checks": ["DFT, from structures that the learned potential PET-MAD proposed. Each semilocal functional has its own relaxations, and any other method is a single point on those of r²SCAN+rVV10. A barrier is its top over the starting state, so it leaves out the larger climb from any lower structure on the way. Barriers have no measured values. The nearest checks against measurements follow, for r²SCAN+rVV10. The steepest slope of a uniform reversal's energy against its polarisation, in stress-free cells, against alloy films' coercive fields: 4.0 times as large on 9 values (mark 50%). This missed our marks. In clamped AlScN it's 6 times. Films switch by nuclei and moving walls. That slope's relative changes, against those of coercive fields: the changes are 39% off; 12 of 14 go the right way. This met our marks."], "members": [{"member": "n = 0 (Zn48O48)", "r²SCAN+rVV10": 107.6, "r²SCAN": 118.8, "PBEsol": 121.7, "LDA": 124.4, "HSE06": 131.2, "RPA@r²SCAN": 106.7}, {"member": "n = 2 (Zn46Co2O48)", "note": "Its own record lists a doubt. In r²SCAN+rVV10 the wurtzite phase has almost no gap, for which the run's four k-points are few.", "r²SCAN+rVV10": 107.9, "r²SCAN": 119.3, "PBEsol": 121.8, "LDA": 123.2, "HSE06": 132.4}, {"member": "n = 4 (Zn44Co4O48)", "note": "Its own record lists a doubt. In r²SCAN+rVV10 the wurtzite phase has almost no gap, for which the run's four k-points are few. In r²SCAN+rVV10 the top of the route by the layered hexagonal structure has almost no gap, for which the run's four k-points are few.", "r²SCAN+rVV10": 108.8, "r²SCAN": 119.7, "PBEsol": 121.4, "LDA": 121.0, "HSE06": 133.7}, {"member": "n = 8 (Zn40Co8O48)", "note": "Its own record lists a doubt. In r²SCAN+rVV10 the wurtzite phase has almost no gap, for which the run's four k-points are few. In images of the route by the layered hexagonal structure, the DFT code warned of lower_energy_magnetic_state. In the top of the route by the layered hexagonal structure the DFT code warned of lower_energy_magnetic_state. In r²SCAN+rVV10 the top of the route by the layered hexagonal structure has almost no gap, for which the run's four k-points are few.", "r²SCAN+rVV10": 110.8, "r²SCAN": 122.6, "PBEsol": 126.1, "LDA": 119.8, "HSE06": 135.3}, {"member": "n = 12 (Zn36Co12O48)", "note": "Its own record lists a doubt. In the wurtzite phase the DFT code warned of lower_energy_magnetic_state. In r²SCAN+rVV10 the wurtzite phase has almost no gap, for which the run's four k-points are few. A force of 0.23 eV/Å is left in the top of the route by the layered hexagonal structure. In r²SCAN, the top of the route by the layered hexagonal structure didn't settle, so it has no value there. In images of the route by the layered hexagonal structure, the DFT code warned of lower_energy_magnetic_state. In the top of the route by the layered hexagonal structure the DFT code warned of lower_energy_magnetic_state. In r²SCAN+rVV10 the top of the route by the layered hexagonal structure has almost no gap, for which the run's four k-points are few.", "r²SCAN+rVV10": 116.9, "PBEsol": 127.6, "LDA": 119.0, "HSE06": 141.2}, {"member": "n = 16 (Zn32Co16O48)", "note": "No value, for a reason that its own record gives."}], "agreement": {"margin": 2.0, "all methods": {"on_each_member's_sign": {"agree": 5, "disagree": 0}, "on_each_pair's_order": {"agree": 0, "disagree": 5, "too_close_to_tell": 5}}, "PBEsol against r²SCAN+rVV10": {"on_each_member's_sign": {"agree": 5, "disagree": 0}, "on_each_pair's_order": {"agree": 5, "disagree": 0, "too_close_to_tell": 5}, "mean_difference": 13.3, "mean_absolute_difference_as_percent_of_the_mean_size": 12.1, "mean_absolute_difference_in_changes_between_members_as_percent_of_their_mean_size": 49.8}, "LDA against r²SCAN+rVV10": {"on_each_member's_sign": {"agree": 5, "disagree": 0}, "on_each_pair's_order": {"agree": 0, "disagree": 4, "too_close_to_tell": 6}, "mean_difference": 11.1, "mean_absolute_difference_as_percent_of_the_mean_size": 10.0, "mean_absolute_difference_in_changes_between_members_as_percent_of_their_mean_size": 166.0}, "HSE06 against r²SCAN+rVV10": {"on_each_member's_sign": {"agree": 5, "disagree": 0}, "on_each_pair's_order": {"agree": 6, "disagree": 0, "too_close_to_tell": 4}, "mean_difference": 24.4, "mean_absolute_difference_as_percent_of_the_mean_size": 22.1, "mean_absolute_difference_in_changes_between_members_as_percent_of_their_mean_size": 13.0}, "r²SCAN against r²SCAN+rVV10": {"on_each_member's_sign": {"agree": 4, "disagree": 0}, "on_each_pair's_order": {"agree": 2, "disagree": 0, "too_close_to_tell": 4}, "mean_difference": 11.3, "mean_absolute_difference_as_percent_of_the_mean_size": 10.4, "mean_absolute_difference_in_changes_between_members_as_percent_of_their_mean_size": null}}}, {"quantity": "the barrier on the lowest free path found, in meV per formula unit", "methods_and_checks": ["DFT, from structures that the learned potential PET-MAD proposed. Each semilocal functional has its own relaxations, and any other method is a single point on those of r²SCAN+rVV10. A barrier is its top over the starting state, so it leaves out the larger climb from any lower structure on the way. On a free path the rows of atoms needn't reverse in step, so its barrier depends on the cell's size. The main method is r²SCAN+rVV10. The other methods have only the saddle that is highest in the main one. Barriers have no measured values. The nearest checks against measurements follow, for r²SCAN+rVV10. The steepest slope of a uniform reversal's energy against its polarisation, in stress-free cells, against alloy films' coercive fields: 4.0 times as large on 9 values (mark 50%). This missed our marks. In clamped AlScN it's 6 times. Films switch by nuclei and moving walls. That slope's relative changes, against those of coercive fields: the changes are 39% off; 12 of 14 go the right way. This met our marks."], "members": [{"member": "n = 0 (Zn48O48)", "r²SCAN+rVV10": 66.9, "r²SCAN": 61.9, "PBEsol": 59.8, "LDA": 67.2, "HSE06": 55.7}, {"member": "n = 2 (Zn46Co2O48)", "note": "Its own record lists a doubt. In r²SCAN+rVV10 the wurtzite phase has almost no gap, for which the run's four k-points are few. In r²SCAN+rVV10 the free path's top has almost no gap, for which the run's four k-points are few.", "r²SCAN+rVV10": 66.3, "r²SCAN": 61.2, "PBEsol": 58.3, "LDA": 65.4, "HSE06": 55.1}, {"member": "n = 4 (Zn44Co4O48)", "note": "Its own record lists a doubt. In r²SCAN+rVV10 the wurtzite phase has almost no gap, for which the run's four k-points are few. In r²SCAN+rVV10 the free path's top has almost no gap, for which the run's four k-points are few.", "r²SCAN+rVV10": 66.3, "r²SCAN": 61.2, "PBEsol": 59.1, "LDA": 66.3, "HSE06": 55.0}, {"member": "n = 8 (Zn40Co8O48)", "note": "Its own record lists a doubt. In r²SCAN+rVV10 the wurtzite phase has almost no gap, for which the run's four k-points are few. In r²SCAN+rVV10 the free path's top has almost no gap, for which the run's four k-points are few.", "r²SCAN+rVV10": 67.3, "r²SCAN": 62.3, "PBEsol": 59.2, "LDA": 66.3, "HSE06": 56.3}, {"member": "n = 12 (Zn36Co12O48)", "note": "Its own record lists a doubt. In the wurtzite phase the DFT code warned of lower_energy_magnetic_state. In r²SCAN+rVV10 the wurtzite phase has almost no gap, for which the run's four k-points are few. In LDA no saddle was found near the free path's top, so it has no value there. In the free path's top the DFT code warned of lower_energy_magnetic_state. In r²SCAN+rVV10 the free path's top has almost no gap, for which the run's four k-points are few.", "r²SCAN+rVV10": 67.6, "r²SCAN": 62.5, "PBEsol": 58.1, "HSE06": 57.7}, {"member": "n = 16 (Zn32Co16O48)", "note": "Its own record lists a doubt. In r²SCAN+rVV10 the wurtzite phase has almost no gap, for which the run's four k-points are few. In LDA no saddle was found near the free path's top, so it has no value there. In the free path's top the DFT code warned of lower_energy_magnetic_state. In r²SCAN+rVV10 the free path's top has almost no gap, for which the run's four k-points are few.", "r²SCAN+rVV10": 69.1, "r²SCAN": 64.0, "PBEsol": 59.7, "HSE06": 58.9}], "agreement": {"margin": 2.0, "all methods": {"on_each_member's_sign": {"agree": 6, "disagree": 0}, "on_each_pair's_order": {"agree": 0, "disagree": 0, "too_close_to_tell": 15}}, "r²SCAN against r²SCAN+rVV10": {"on_each_member's_sign": {"agree": 6, "disagree": 0}, "on_each_pair's_order": {"agree": 3, "disagree": 0, "too_close_to_tell": 12}, "mean_difference": -5.07, "mean_absolute_difference_as_percent_of_the_mean_size": 7.5, "mean_absolute_difference_in_changes_between_members_as_percent_of_their_mean_size": null}, "PBEsol against r²SCAN+rVV10": {"on_each_member's_sign": {"agree": 6, "disagree": 0}, "on_each_pair's_order": {"agree": 0, "disagree": 0, "too_close_to_tell": 15}, "mean_difference": -8.22, "mean_absolute_difference_as_percent_of_the_mean_size": 12.2, "mean_absolute_difference_in_changes_between_members_as_percent_of_their_mean_size": null}, "HSE06 against r²SCAN+rVV10": {"on_each_member's_sign": {"agree": 6, "disagree": 0}, "on_each_pair's_order": {"agree": 3, "disagree": 0, "too_close_to_tell": 12}, "mean_difference": -10.8, "mean_absolute_difference_as_percent_of_the_mean_size": 16.1, "mean_absolute_difference_in_changes_between_members_as_percent_of_their_mean_size": null}, "LDA against r²SCAN+rVV10": {"on_each_member's_sign": {"agree": 4, "disagree": 0}, "on_each_pair's_order": {"agree": 0, "disagree": 0, "too_close_to_tell": 6}, "mean_difference": -0.4, "mean_absolute_difference_as_percent_of_the_mean_size": 0.8, "mean_absolute_difference_in_changes_between_members_as_percent_of_their_mean_size": null}}}]}